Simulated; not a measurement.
{"step": "Ir(CH2CHCH2)* + O* → Ir(CH2CCH2)* + OH*", "face": "Ir(111)", "about": "Part of a network of reactions for the thermal atomic layer deposition of Ir on itself. The slab was cut from the crystal at rev-vdW-DF2's lattice (a = 3.859 Å), and is 11.1 Å thick, with its lowest 67% of atoms held. In rev-vdW-DF2's tests of this slab with Cl, CO and an adatom, a finer k-mesh than the energies' moved an energy of adsorption by up to 0.02 eV (1.0%), a wider cell (where the site was the same) by 0.05 eV (2.3%), and more held layers by 0.06 eV (2.9%), where the percentages are of those energies' mean size.", "method": "Plane-wave PAW DFT in our DFT code. rev-vdW-DF2 made the structures and vibrations, from starts that learned potentials proposed, and r²SCAN+rVV10, optB88-vdW and RPBE are single points on those structures. optB88-vdW is close kin to rev-vdW-DF2, so their agreement shows little, and RPBE has no dispersion, so it binds large fragments too weakly. A star marks what is adsorbed. Each fragment is alone in its cell on a clean face, where a film that grows is crowded and rough. Energies are electronic, with no zero-point energy unless they say so. The slab is Ir96, with its lowest 64 atoms held, in a cell of 1.03 nm² by 30 Å, with a dipole correction. Its k-mesh is 2×2 shifted for structures and 3×3 shifted for energies, which are extrapolated from a Gaussian smearing of 0.2 eV. Each energy had a search for lower electronic states. rev-vdW-DF2's also tested for a magnet, and the other methods have spin only where it found one. Wavenumbers are with the slab held still, so by the reduced mass the stretch of a bond to one of its atoms is too low, by up to about half where that atom is much the lighter. Reactants and products are each at their lowest found, and apart, from runs that aren't among those timed here. Atoms count as bonded within 1.22 times the sum of their covalent radii plus 0.1 Å, and hollows of different stacking aren't told apart.", "search": "The learned potential PET-MAD began 18 scans and 40 guesses with the bonds half made, and refined the lowest, which it also tried at 24 other places. Another learned potential climbed from 32 copies of the lowest tops. DFT tried 2 of the lowest paths, and a lower one may exist. Moves between sites and conformers are taken to be faster than the step. One calculator jumped between all these structures, which is the likely cause of any warning on its trajectory's energy.", "known_errors": ["Against 15 barriers of small molecules on Ru, Rh, Ir and NiAl, derived from measurements (three are those of functionals that match molecular beams, one of them RPBE), the mean absolute error was 0.41 eV (46% of the mean size) in rev-vdW-DF2, 0.50 (55%) in r²SCAN+rVV10, 0.35 (39%) in optB88-vdW and 0.16 (18%) in RPBE. On average rev-vdW-DF2 put the 7 from the gas 0.56 eV (77%) too low, the 5 splittings on the surface 0.29 eV (31%) too low and the 3 recombinations 0.28 eV (22%) too high. In rev-vdW-DF2, 29 differences between them of over 0.2 eV (0.87 on average) were 58% off, and 86% had the right sign. So rev-vdW-DF2 missed our pass mark (0.2 eV and 25%, with differences under 50% off and 85% right in sign). RPBE met it. Trends between faces are barely tested. No measured case had a halogen, a precursor or a large ligand, or was on Mo or a silicide.", "In all 26 whole reactions that were checked against tabulated enthalpies (of metal halides, carbonyls and RuO₄), all four methods put the way from the gaseous precursor to the film too far uphill, by a mean 1.6 to 1.9 eV a molecule (47% to 57% of the mean size). Their spread doesn't show this error, and how it's shared among the steps is unknown.", "A random 162 steps were searched again on PET-MAD alone, about three times as hard and from another seed. In rev-vdW-DF2 its top was over 0.1 eV lower (about 14% of a typical barrier) in 24, and that much higher in 11. Only 10 of the lower ones were converged saddles that lead to the products, and those were at most 0.5 eV lower.", "As a test of the program alone, VASP made r²SCAN+rVV10 single points on the same structures for 1099 steps of smaller fragments without spin. Its barriers differed from our DFT code's by a mean 0.004 eV (0.6% of their mean size), and by at most 0.03."], "outcome": "The top is a saddle that was converged on DFT's forces, with a negative curvature along its mode. DFT relaxations from its two sides gave the structures before and after it. Those could stop at 0.05 eV/Å, so either may be a shelf and no true minimum.", "top_above_the_reactants_eV": {"rev-vdW-DF2": 1.74, "r²SCAN+rVV10": 1.85, "optB88-vdW": 1.81, "RPBE": 2.26, "range": "0.52 eV, 27% of their mean size (0.11 eV without RPBE)"}, "reaction_energy_eV": {"rev-vdW-DF2": 0.62, "r²SCAN+rVV10": 0.6, "optB88-vdW": 0.67, "RPBE": 1.02, "range": "0.42 eV, 58% of their mean size (0.07 eV without RPBE)", "signs": "agree"}, "rates": {"about": "By transition-state theory, at kT/h over the highest in free energy of the top and the two sides, with no tunnelling, diffusion or count of equivalent paths. Where two fragments meet, a constant is per site, and is to be multiplied by both coverages. The adsorbate's atoms vibrate harmonically on a rigid slab, with imaginary modes and those under 50 cm⁻¹ raised to that, which understates the entropy of what is loosely bound.", "°C": [200, 300, 400], "forward": {"rev-vdW-DF2_zero_point_change_to_the_top_eV": -0.2, "rev-vdW-DF2_prefactor_over_the_top_at_300_°C_per_s": "1.1e+12", "log10_rate_constant_per_s": {"rev-vdW-DF2": [-4.5, -1.6, 0.5], "r²SCAN+rVV10": [-5.6, -2.5, -0.3], "optB88-vdW": [-5.2, -2.2, 0.0], "RPBE": [-10.0, -6.1, -3.3], "range": [5.5, 4.5, 3.8], "range_without_RPBE": [1.1, 0.9, 0.8]}}, "backward": {"rev-vdW-DF2_zero_point_change_to_the_top_eV": -0.15, "rev-vdW-DF2_prefactor_over_the_top_at_300_°C_per_s": "6.0e+12", "log10_rate_constant_per_s": {"rev-vdW-DF2": [2.4, 4.2, 5.5], "r²SCAN+rVV10": [1.1, 3.2, 4.6], "optB88-vdW": [2.2, 4.1, 5.4], "RPBE": [1.2, 3.3, 4.7], "range": [1.3, 1.0, 0.9], "range_without_RPBE": [1.3, 1.0, 0.9]}}}, "in_rev-vdW-DF2": {"apart": {"Ir(CH2CHCH2)*": "Ir to 3 Ir", "O*": "O to 3 Ir", "Ir(CH2CCH2)*": "Ir to 3 Ir; C to 1 Ir (×2)", "OH*": "O to 2 Ir"}, "along_the_path": {"before": {"eV_against_the_top_on_the_structures_mesh": -1.1, "parting_C5–H6_Å": 1.1, "forming_H6–O10_Å": 2.28, "bonded": "Ir to 4 Ir; C to 1 Ir (×2); O to 3 Ir"}, "top": {"eV_against_the_top_on_the_structures_mesh": 0.0, "parting_C5–H6_Å": 1.33, "forming_H6–O10_Å": 1.33, "bonded": "Ir to 3 Ir; C to 1 Ir (×2); O to 2 Ir"}, "after": {"eV_against_the_top_on_the_structures_mesh": -0.95, "parting_C5–H6_Å": 2.33, "forming_H6–O10_Å": 0.98, "bonded": "Ir to 3 Ir; C to 1 Ir (×2); O to 2 Ir"}}, "at_the_top": {"bonds_to_the_slab_Å": {"Ir1–Ir(s)": [2.42, 2.43, 2.81], "C2–Ir(s)": [2.14], "C5–Ir(s)": [2.17], "O10–Ir(s)": [2.06, 2.07]}, "own_bonds_Å": {"C2–C5": 1.49, "C5–H6": 1.33, "Ir1–C7": 2.09, "C5–C7": 1.46}, "bader_charge_e": -0.7, "bader_charges_e": {"Ir1": 0.11, "C2": -0.12, "C5": -0.24, "C7": -0.14, "O10": -0.81}, "work_function_eV": {"clean": 5.75, "with_it": 5.0}, "d_band_centre_of_the_bonded_atoms_when_clean_eV": -2.13, "largest_move_of_a_slab_atom_Å": 0.15, "wavenumbers_cm-1": "1385i 47 102 146 153 164 238 297 322 377 460 472 524 576 642 686 864 945 989 1006 1034 1131 1172 1313 1368 1386 2918 2925 2985 2999", "structure_Å": "Ir1 0.00 0.00 1.91; C2 -2.06 -2.66 2.15; H3 -2.56 -1.84 2.70; H4 -2.38 -3.63 2.55; C5 -0.57 -2.54 2.14; H6 -0.10 -3.78 1.99; C7 0.11 -1.71 3.12; H8 1.18 -1.92 3.29; H9 -0.44 -1.54 4.06; O10 0.00 -5.06 1.63; Ir(s) -1.47 -0.23 -0.01; Ir(s) 1.51 -0.29 0.04; Ir(s) 0.01 2.14 0.09; Ir(s) -2.73 -2.63 0.12; Ir(s) 0.01 -2.55 0.04; Ir(s) -1.33 -5.02 0.04; Ir(s) 1.36 -4.96 0.09"}}, "run_times": ["a search for a fragment's poses with the learned potential PET-MAD (105 atoms): 838 s on 16 vCPUs (AMD EPYC).", "a search for a step's saddles with the learned potential PET-MAD (106 atoms): 2,054 s on 16 vCPUs (AMD EPYC).", "rev-vdW-DF2 search for a saddle and its ends in our DFT code, with the learned potential PET-MAD choosing the steps (106 atoms): 1,726 s on 16 vCPUs (AMD EPYC).", "rev-vdW-DF2 relaxation of a slab in our DFT code (96 atoms): 58 s on 16 vCPUs (AMD EPYC).", "rev-vdW-DF2 single point on a slab in our DFT code, with a search for lower electronic states, 3 runs (96 to 106 atoms): 37 to 858 s each on 16 vCPUs (AMD EPYC).", "r²SCAN+rVV10 single point on a slab in our DFT code, with a search for lower electronic states, 2 runs (96 to 106 atoms): 276 to 310 s each on 16 vCPUs (AMD EPYC).", "optB88-vdW single point on a slab in our DFT code, with a search for lower electronic states, 2 runs (96 to 106 atoms): 70 to 104 s each on 16 vCPUs (AMD EPYC).", "RPBE single point on a slab in our DFT code, with a search for lower electronic states, 2 runs (96 to 106 atoms): 52 to 90 s each on 16 vCPUs (AMD EPYC).", "searches for saddles and their ends with a learned potential, and not DFT (106 atoms): 17 s on one shared H100.", "rev-vdW-DF2 force constants of an adsorbate by finite differences in our DFT code, 2 runs (106 atoms): 1,393 to 1,514 s each on 16 vCPUs (AMD EPYC)."]}